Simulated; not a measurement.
{"formula": "TiReSi", "space_group": "P-62m", "property": "Bader charges", "method": {"name": "r²SCAN, with Bader's analysis of the density", "program": "our DFT code", "known_error": "In our tests on over 100 crystals, our DFT code's and VASP's mean charges of an element differed by 0.01 e in the median, and by about 0.3 e at most, in perchlorates, where our DFT code's match a calculation with all the electrons."}, "notes": ["Sites are numbered by element in the order of the structure's list, and are given only where an element's atoms differ by 0.05 e or more.", "A Bader charge is not an oxidation state: in a salt it's usually smaller, and in an alloy it also counts how the atoms share the space.", "Our own script averages the atoms' charges, and gives any maximum of the density on a bond between two like atoms of a non-metal or metalloid to those atoms.", "Electrons between the atoms, as in an electride, count as an atom's unless the density has a maximum there.", "The values leave out spin–orbit coupling."], "values": {"mean_charges_e": {"Ti": 1.45, "Re": -1.02, "Si": -0.43}, "charges_of_unlike_sites_e": {"Si1": 0.32, "Si2": -0.81}, "mean_basin_volumes_Å3": {"Ti": 9.3, "Re": 19.4, "Si": 14.0}}, "structure": {"cell": {"a": 6.778, "c": 3.228}, "sites": [["Ti", "3f", 0.4023, 0, 0], ["Re", "3g", 0.7379, 0, 0.5], ["Si", "1a", 0, 0, 0], ["Si", "2d", "1/3", "2/3", 0.5]], "relaxed_in": "r²SCAN", "starting_structure": "a calculated one from the Materials Project"}, "ground_state": {"method": "r²SCAN", "program": "our DFT code", "energy_above_hull_meV_per_atom": 0, "magnetic_order": "none"}, "run_times": {"this_property": ["Our DFT code, r²SCAN single point with Bader charges (9 atoms, 960 k-points): 44 s on 4 vCPUs (AMD EPYC)."]}}